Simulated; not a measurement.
{"formula": "CaPd2Ga5", "space_group": "Immm", "property": "plasma frequency and Fermi velocity", "method": {"name": "r²SCAN", "program": "The DFT code and BoltzTraP2 26.3.1", "known_error": "In our tests on 28 metals, its plasma frequencies missed the measured ones by 13% in the median and were mostly too high, most of all in the magnets Fe and FeSn, at 1.7 and 2.6 times the measured."}, "notes": ["BoltzTraP2 interpolated the bands from 645 irreducible k-points. The sums over the Fermi surface are at 300 K, without spin–orbit coupling. The plasma frequency is Drude's, unscreened. All electrons are taken to have one mean free path λ, which isn't calculated. Correlations that make electrons heavier are left out."], "structure": {"cell": {"a": 3.995, "b": 7.236, "c": 9.976}, "sites": [["Ca", "2a", 0, 0, 0], ["Pd", "4j", 0.5, 0, 0.2562], ["Ga", "2d", 0.5, 0, 0.5], ["Ga", "8l", 0, 0.1933, 0.3583]], "relaxed_in": "r²SCAN", "starting_structure": "a calculated one from the Alexandria database"}, "values": {"plasma_frequency_eV": 5.3, "rms_fermi_velocity_1e5_m_per_s": 8.76, "resistivity_times_mean_free_path_1e-16_ohm_m2": 16.1, "lowest_plasma_frequency_eV": 4.66, "highest_plasma_frequency_eV": 5.78, "resistivity_times_mean_free_path_along_best_axis_1e-16_ohm_m2": 14.0, "resistivity_times_mean_free_path_along_worst_axis_1e-16_ohm_m2": 19.8}, "ground_state": {"method": "r²SCAN", "program": "dft", "energy_above_hull_meV_per_atom": 49, "magnetic_order": "none"}, "notes_on_the_results": {"notes": ["The plasma frequency is 5.78 eV along a, 5.40 along c and 4.66 along b, with a root mean square of 5.30. On their own k-mesh, these sums have 0.25 states per eV and atom at the Fermi level.", "The resistivity times λ is 14.0 × 10⁻¹⁶ Ω m² along a, 15.5 along c and 19.8 along b, with a harmonic mean of 16.1."]}, "run_times": {"this_property": ["r²SCAN single point with band energies (8 atoms, 320 k-points, bands at 98 k-points): 19 s on 4 vCPUs (AMD EPYC).", "r²SCAN single point with band energies, 4 runs (8 atoms, 320 k-points): from 13 s (bands at 268 k-points) to 15 s (bands at 320 k-points) on 16 vCPUs (AMD EPYC), summing to 55 s.", "BoltzTraP2, band interpolation and Boltzmann transport, 3 runs (8 atoms): from 10 s (5 bands, 98 irreducible k-points) to 13 s (6 bands, 268 irreducible k-points) on 4 vCPUs (AMD EPYC), summing to 33 s.", "Together these used 18 vCPU-minutes."]}}